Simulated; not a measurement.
{"formula": "SrCa2Ir", "space_group": "Cmcm", "property": "electric field gradients and quadrupole couplings", "method": {"name": "r²SCAN", "program": "dft", "known_error": "These runs use's own PAW data, which differ from the ground state's."}, "notes": ["The gradients are for atoms at rest. Vzz is the tensor's principal value of largest size. A coupling is the size of eQVzz/h, for the isotope's tabulated quadrupole moment Q (Stone, IAEA, INDC(NDS)-0833, 2021).", "Spin–orbit coupling is left out, which can move the gradients at and beside Ir. In our tests it moved some heavy elements' by next to nothing, and Bi's in Bi₂Se₃ by over half."], "caution": "Some of these results are doubtful; see the notes after them.", "values": {"sites": {"Sr": {"Vzz_1e21_V_per_m2": 4.64, "asymmetry": 0.05, "isotope": "87Sr", "quadrupole_coupling_size_MHz": 34.2, "highest_NQR_line_MHz": 5.7}, "Ca": {"Vzz_1e21_V_per_m2": 2.13, "asymmetry": 0.29, "isotope": "43Ca", "quadrupole_coupling_size_MHz": 2.1, "highest_NQR_line_MHz": 0.446}, "Ir": {"Vzz_1e21_V_per_m2": 7.53, "asymmetry": 0.69, "Vzz_axis": "along a", "isotope": "191Ir", "quadrupole_coupling_size_MHz": 149, "highest_NQR_line_MHz": 80.1}}}, "structure": {"cell": {"a": 4.271, "b": 12.529, "c": 9.312}, "sites": [["Sr", "4c", 0, 0.0737, 0.25], ["Ca", "8f", 0, 0.3417, 0.0683], ["Ir", "4c", 0, 0.7522, 0.25]], "relaxed_in": "r²SCAN", "starting_structure": "a calculated one from the Alexandria database"}, "ground_state": {"method": "r²SCAN", "program": "dft", "energy_above_hull_meV_per_atom": 26, "magnetic_order": null}, "notes_on_the_results": {"notes": ["By Löwdin's projections in the DFT code, Ir's d orbitals hold 8.40 electrons, and dxy + dx²−y² − (dxz + dyz)/2 − dz² is −0.04, with z along the axis of Vzz. These counts move charge from anions to cations, so they compare only between sites with like neighbours, and to about 0.03 electron. A positive imbalance makes Vzz more positive, but uneven p orbitals, which aren't counted, often outweigh it.", "The gradient at Ir is less sure than the known error says.", "At Sr and Ca, a coarser mesh of k-points may change the gradient by up to a quarter, or by 0.04 × 10²¹ V/m² where it is small."]}, "run_times": {"this_property": ["r²SCAN single point with electric field gradients (8 atoms, 1,600 k-points): 2.3 min on 4 vCPUs (Intel Xeon).", "r²SCAN single point with electric field gradients on a coarser k-mesh as a check (8 atoms, 750 k-points): 47 s on 4 vCPUs (Intel Xeon).", "r²SCAN single point (8 atoms, 400 k-points): 27 s on 4 vCPUs (AMD EPYC).", "Together these used 14 vCPU-minutes."]}}